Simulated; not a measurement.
{"material": "amorphous SiO₂/largely crystalline HfO₂ with an oxide layer of 75% In and 25% Mg", "family": "dipole layers between amorphous silica and largely crystalline hafnia", "design": {"dopant": "Mg", "codopant": "In", "share": 75}, "added_cations_1e14_per_cm2": {"In": 5.44, "Mg": 1.81}, "method": "Learned potentials made this structure. NEP89 quenched the two films, and PET-MAD relaxed them, and then, with every mass set to 25 u, melted the middle of the stack at 5000 K, held it at 3200 K for 4.5 ps, cooled it to 1400 K in 9 ps and then to 100 K, and relaxed it. r²SCAN at 500 eV (PAW, Γ point, dipole correction) then relaxed it for up to 12 steps, towards 0.12 eV/Å. Atoms tagged 0 stayed where the potentials put them, and those tagged 2 moved as one body. The undoped stacks' and crystalline oxides' values were calculated beforehand in the DFT code, with the same PAW files. A threshold shift is the vacuum step of a blank, which is the same stack with a layer of HfO₂, less this stack's.", "check_against_measurements": "This method missed its check: for six elements, differences between mean shifts were 0.32 V off, where 0.25 was allowed and predicting no change gives 0.44. That supports a large change's direction, and not its size. The other quantities are unchecked. No measured shift was compared for In.", "limits": "There is no silicon channel, gate metal or fixed charge, and the layer was put at the interface by hand. The potentials have no explicit long-range electrostatics. PET-MAD's energies favour large dipoles more than r²SCAN's do, so it probably exaggerates differences between layers. The slab's free faces can set its gap. The melt's height is fixed by an assumed volume for each oxide, which the added thickness mostly repeats.", "note": "This is one small glass. Its step scatters from glass to glass by 0.6 to 1.2 V, depending on the layer, so only the mean of many is a prediction. A state's shares are as the DFT code divides it among the atoms, and another division would give other shares.", "zero_of_the_shifts": "The blank only adds HfO₂ to HfO₂, which should shift nothing, yet its vacuum step lies 0.26 ± 0.05 V from that of the stack with no layer, for an unknown cause. So the zero of these shifts is unsure by about that much, and those from the blank were mostly more negative than the measured ones.", "threshold_shift_of_all_cells_V": {"mean": -0.276, "standard_error": 0.065, "cells": 128, "mean_from_the_stack_with_no_layer": -0.012}, "r2SCAN": {"vacuum_step_hafnia_less_silica_eV": -1.528, "slab_gap_eV": 3.066, "highest_filled_state_shares": {"Si": 0.01, "O": 0.94, "Hf": 0.04, "In": 0.01, "Mg": 0.01}, "lowest_empty_state_shares": {"Si": 0.03, "O": 0.55, "Hf": 0.05, "In": 0.35, "Mg": 0.01}, "threshold_shift_V": -0.564, "largest_force_left_eV_per_angstrom": 0.09, "dopants": {"In": {"effective_coordination_number": 4.8, "oxygen_bond_angstrom": 2.141, "share_of_its_oxygens_on_Si": 0.57, "share_of_its_oxygens_on_Hf": 0.38}, "Mg": {"effective_coordination_number": 4.34, "oxygen_bond_angstrom": 2.006, "share_of_its_oxygens_on_Si": 0.22, "share_of_its_oxygens_on_Hf": 0.78}}, "Si_O_Si_bridges": 41, "oxygens_on_one_Si": 14, "O_O_bonds": 0}, "structure_from_the_learned_potentials": {"cell_angstrom": [10.5, 10.5, 29.0], "elements": "Si O Si Si Si O O O O Si O O Si O O O O O Si O O Si O O Si Si O Si O Si O O O O Si O O Si O Si O O O Si Si O Si Si Si O Si O O O Si O O O O O O O O Si O O O O O Si O O O Hf Hf Hf Hf Hf Hf O Hf O Hf O O O O O Hf Hf O O O O Hf O O O Hf O O O O O Hf O O O O Hf Hf Hf Hf O O O O O O O O Hf O Hf O O O Hf O O O O Hf O O O O Hf O Hf O O Hf O O O O O In O In In Mg In O O O In Mg O In O O", "tags": "1111011000111011111000110010011000100100011110010011110001100100001101111212212111112121222112222111121212112122121122111121122111221122222212221111111111111111111", "positions_angstrom": [[9.491, 7.787, 11.99], [7.184, 10.108, 11.349], [5.87, 9.177, 11.084], [2.227, 7.158, 9.7], [8.864, 7.868, 6.572], [1.6, 8.259, 13.402], [1.328, 5.891, 10.274], [5.533, 2.681, 6.91], [7.373, 4.471, 6.27], [2.384, 2.802, 9.125], [4.706, 0.627, 13.397], [9.5, 4.311, 10.482], [5.208, 4.818, 12.123], [10.433, 10.126, 8.801], [4.642, 10.091, 10.593], [8.75, 1.262, 10.005], [8.521, 7.873, 10.738], [3.474, 1.856, 9.941], [7.598, 7.419, 9.522], [9.747, 3.645, 5.621], [7.304, 3.575, 8.714], [9.928, 2.061, 6.001], [3.996, 5.583, 12.876], [10.492, 8.972, 11.592], [4.35, 5.27, 9.03], [6.373, 3.944, 7.42], [2.424, 8.245, 10.9], [0.784, 9.171, 7.788], [3.167, 4.187, 8.91], [4.448, 2.23, 13.736], [0.934, 4.133, 12.438], [6.188, 0.344, 5.891], [8.029, 0.079, 7.736], [1.421, 7.861, 8.474], [0.31, 5.011, 11.226], [2.064, 2.247, 7.662], [4.922, 0.519, 8.244], [8.637, 2.199, 13.792], [10.311, 8.581, 6.652], [8.949, 4.845, 6.402], [3.718, 6.763, 9.109], [1.961, 0.107, 12.261], [8.904, 7.84, 13.506], [8.49, 4.58, 9.244], [4.791, 0.972, 9.783], [1.906, 10.106, 7.105], [2.13, 1.106, 6.529], [7.485, 1.159, 11.017], [5.07, 1.144, 6.744], [5.334, 5.141, 7.761], [5.108, 9.599, 13.839], [5.453, 8.637, 12.555], [6.129, 1.728, 10.334], [7.549, 5.834, 9.592], [7.746, 10.481, 6.131], [3.649, 1.097, 5.945], [9.071, 6.394, 5.897], [5.026, 4.93, 10.492], [6.646, 5.436, 12.513], [9.815, 1.931, 7.63], [0.899, 1.515, 5.53], [3.889, 8.824, 14.585], [9.45, 4.824, 7.96], [9.256, 0.728, 8.569], [8.181, 7.773, 8.057], [7.981, 8.925, 5.691], [5.064, 3.232, 12.611], [7.892, 1.922, 12.391], [8.751, 1.072, 5.414], [1.549, 9.096, 11.99], [6.175, 8.088, 9.92], [1.159, 2.804, 10.155], [6.826, 9.123, 18.131], [7.056, 9.257, 23.157], [7.462, 10.189, 16.336], [8.806, 6.673, 22.058], [5.303, 1.421, 22.056], [3.489, 5.214, 19.44], [5.304, 6.67, 22.06], [7.071, 6.56, 17.954], [7.159, 5.116, 19.263], [5.336, 0.843, 19.958], [2.139, 2.608, 17.941], [1.858, 6.551, 19.941], [1.802, 0.052, 23.527], [0.208, 3.185, 16.233], [0.059, 5.264, 21.579], [1.51, 5.953, 14.903], [0.055, 9.26, 23.158], [1.804, 6.671, 22.063], [0.051, 0.014, 21.574], [3.669, 1.2, 17.792], [8.793, 1.398, 19.963], [3.552, 0.009, 21.572], [0.055, 4.008, 23.16], [7.056, 2.534, 21.768], [1.802, 2.858, 23.584], [3.588, 6.406, 17.869], [8.622, 7.853, 18.25], [10.004, 6.205, 12.09], [8.71, 6.438, 19.961], [8.806, 8.109, 23.585], [9.058, 0.499, 17.516], [5.304, 0.05, 23.529], [7.211, 0.268, 19.362], [0.056, 7.79, 21.768], [1.575, 4.184, 19.065], [6.704, 3.898, 17.623], [8.802, 0.05, 23.533], [3.449, 0.06, 19.431], [8.806, 1.422, 22.058], [3.555, 9.257, 23.156], [10.466, 0.264, 19.279], [1.804, 8.111, 23.586], [0.954, 1.028, 17.575], [6.486, 1.105, 17.522], [7.056, 0.007, 21.572], [3.554, 7.784, 21.771], [8.788, 8.601, 16.403], [6.305, 9.616, 14.896], [1.684, 8.258, 16.286], [5.14, 2.605, 17.139], [0.054, 2.542, 21.765], [10.237, 1.13, 15.946], [9.079, 4.358, 18.59], [7.055, 7.784, 21.769], [8.801, 5.3, 23.53], [2.096, 7.822, 18.138], [8.975, 9.328, 19.537], [10.258, 2.002, 13.729], [5.304, 2.858, 23.582], [3.551, 5.257, 21.576], [0.054, 5.449, 19.456], [5.346, 6.148, 19.879], [7.052, 5.258, 21.574], [3.554, 2.535, 21.769], [5.302, 5.299, 23.532], [3.553, 4.006, 23.16], [8.806, 2.858, 23.586], [1.802, 1.423, 22.054], [1.502, 9.411, 19.241], [5.305, 8.109, 23.583], [7.055, 4.006, 23.158], [1.804, 5.301, 23.539], [5.175, 2.466, 15.166], [3.005, 3.426, 16.406], [1.818, 1.385, 19.914], [0.331, 10.09, 15.026], [3.082, 6.916, 14.001], [2.791, 2.445, 13.743], [8.242, 5.706, 13.657], [10.39, 7.682, 15.226], [2.127, 9.569, 14.858], [1.326, 2.055, 12.11], [3.905, 8.836, 18.61], [8.283, 1.176, 15.06], [8.235, 3.654, 14.421], [8.731, 4.161, 16.512], [5.327, 7.542, 18.293], [9.076, 5.954, 15.529], [1.662, 3.94, 14.784], [0.036, 6.962, 18.105], [4.173, 3.51, 18.776]]}, "structure_after_r2SCAN": {"cell_angstrom": [10.5, 10.5, 29.0], "elements": "Si O Si Si Si O O O O Si O O Si O O O O O Si O O Si O O Si Si O Si O Si O O O O Si O O Si O Si O O O Si Si O Si Si Si O Si O O O Si O O O O O O O O Si O O O O O Si O O O Hf Hf Hf Hf Hf Hf O Hf O Hf O O O O O Hf Hf O O O O Hf O O O Hf O O O O O Hf O O O O Hf Hf Hf Hf O O O O O O O O Hf O Hf O O O Hf O O O O Hf O O O O Hf O Hf O O Hf O O O O O In O In In Mg In O O O In Mg O In O O", "tags": "1111011000111011111000110010011000100100011110010011110001100100001101111212212111112121222112222111121212112122121122111121122111221122222212221111111111111111111", "positions_angstrom": [[9.562, 7.901, 11.883], [7.153, 10.156, 11.314], [5.87, 9.186, 11.021], [2.251, 7.175, 9.673], [8.864, 7.868, 6.572], [1.721, 8.379, 13.309], [1.337, 5.928, 10.224], [5.533, 2.681, 6.91], [7.373, 4.471, 6.27], [2.384, 2.802, 9.125], [4.794, 0.668, 13.242], [9.521, 4.342, 10.494], [5.167, 4.898, 12.127], [10.433, 10.126, 8.801], [4.626, 10.086, 10.558], [8.745, 1.28, 9.989], [8.554, 7.971, 10.664], [3.447, 1.853, 9.954], [7.608, 7.424, 9.511], [9.747, 3.645, 5.621], [7.304, 3.575, 8.714], [9.928, 2.061, 6.001], [3.911, 5.528, 12.986], [10.608, 9.021, 11.439], [4.35, 5.27, 9.03], [6.373, 3.944, 7.42], [2.524, 8.261, 10.846], [0.784, 9.171, 7.788], [3.167, 4.187, 8.91], [4.52, 2.266, 13.576], [1.066, 4.248, 12.366], [6.188, 0.344, 5.891], [8.029, 0.079, 7.736], [1.421, 7.861, 8.474], [0.329, 5.089, 11.198], [2.064, 2.247, 7.662], [4.922, 0.519, 8.244], [8.659, 2.409, 13.576], [10.311, 8.581, 6.652], [8.949, 4.845, 6.402], [3.718, 6.763, 9.109], [2.074, 0.166, 12.133], [8.984, 8.036, 13.382], [8.5, 4.578, 9.251], [4.762, 0.974, 9.768], [1.906, 10.106, 7.105], [2.13, 1.106, 6.529], [7.447, 1.205, 10.954], [5.07, 1.144, 6.744], [5.334, 5.141, 7.761], [5.232, 9.672, 13.729], [5.457, 8.625, 12.483], [6.094, 1.751, 10.267], [7.578, 5.84, 9.635], [7.746, 10.481, 6.131], [3.649, 1.097, 5.945], [9.071, 6.394, 5.897], [5.01, 5.024, 10.505], [6.546, 5.608, 12.561], [9.815, 1.931, 7.63], [0.899, 1.515, 5.53], [4.037, 8.972, 14.572], [9.45, 4.824, 7.96], [9.256, 0.728, 8.569], [8.181, 7.773, 8.057], [7.981, 8.925, 5.691], [5.081, 3.283, 12.449], [7.802, 2.07, 12.268], [8.751, 1.072, 5.414], [1.648, 9.159, 11.879], [6.182, 8.093, 9.874], [1.129, 2.814, 10.108], [7.021, 9.411, 17.886], [7.252, 9.612, 22.824], [7.619, 10.43, 16.08], [9.002, 7.028, 21.725], [5.499, 1.776, 21.722], [3.681, 5.542, 19.101], [5.499, 7.026, 21.726], [7.256, 6.863, 17.635], [7.337, 5.442, 18.951], [5.529, 1.213, 19.633], [2.296, 2.935, 17.584], [2.057, 6.885, 19.614], [1.998, 0.407, 23.194], [0.442, 3.441, 15.927], [0.254, 5.62, 21.246], [1.609, 6.178, 14.851], [0.251, 9.615, 22.825], [1.999, 7.026, 21.73], [0.247, 0.369, 21.241], [3.83, 1.517, 17.459], [8.995, 1.744, 19.641], [3.748, 0.364, 21.238], [0.25, 4.363, 22.827], [7.251, 2.889, 21.435], [1.998, 3.213, 23.25], [3.788, 6.742, 17.534], [8.805, 8.16, 17.989], [10.027, 6.302, 12.027], [8.898, 6.755, 19.639], [9.001, 8.464, 23.252], [9.224, 0.782, 17.248], [5.499, 0.405, 23.195], [7.421, 0.602, 19.052], [0.251, 8.145, 21.435], [1.766, 4.533, 18.698], [6.906, 4.174, 17.36], [8.998, 0.406, 23.199], [3.642, 0.407, 19.113], [9.001, 1.777, 21.724], [3.75, 9.612, 22.823], [10.657, 0.586, 18.963], [2.0, 8.466, 23.253], [1.136, 1.319, 17.253], [6.664, 1.376, 17.241], [7.252, 0.362, 21.239], [3.749, 8.139, 21.437], [8.994, 8.892, 16.145], [6.504, 9.693, 14.68], [1.809, 8.596, 16.054], [5.327, 2.88, 16.881], [0.25, 2.897, 21.432], [10.382, 1.405, 15.655], [9.28, 4.649, 18.328], [7.251, 8.139, 21.436], [8.997, 5.655, 23.196], [2.301, 8.168, 17.871], [9.181, 9.647, 19.257], [10.255, 2.166, 13.443], [5.5, 3.213, 23.249], [3.746, 5.612, 21.243], [0.252, 5.77, 19.133], [5.533, 6.485, 19.555], [7.248, 5.613, 21.241], [3.749, 2.89, 21.435], [5.498, 5.654, 23.199], [3.749, 4.361, 22.826], [9.002, 3.214, 23.252], [1.997, 1.778, 21.721], [1.714, 9.756, 18.968], [5.5, 8.464, 23.25], [7.25, 4.361, 22.824], [2.0, 5.656, 23.206], [5.327, 2.54, 14.94], [3.25, 3.765, 16.097], [2.013, 1.75, 19.575], [0.511, 10.414, 14.726], [3.228, 7.11, 14.027], [2.865, 2.439, 13.627], [8.22, 5.951, 13.57], [10.562, 7.85, 15.051], [2.286, 9.863, 14.602], [1.367, 2.096, 12.03], [4.11, 9.188, 18.288], [8.371, 1.396, 14.845], [8.345, 3.875, 14.215], [8.951, 4.364, 16.28], [5.518, 7.874, 17.966], [9.19, 6.185, 15.366], [1.912, 4.212, 14.463], [0.224, 7.286, 17.806], [4.343, 3.824, 18.476]]}, "run_times": ["melt and quench of 2 cells with the learned potential PET-MAD, 64 runs (163 atoms): 2,043 to 5,865 s each on 4 vCPUs (AMD EPYC, Intel Xeon).", "r²SCAN relaxation, 128 runs (163 atoms): 87 to 713 s each on 16 vCPUs (AMD EPYC, Intel Xeon).", "HSE06 single point, 4 runs (163 atoms): 634 to 851 s each on 16 vCPUs (AMD EPYC, Intel Xeon)."]}